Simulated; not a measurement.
{"material": "amorphous SiO₂/largely crystalline HfO₂ with an oxide layer of 50% P and 50% Zr", "family": "dipole layers between amorphous silica and largely crystalline hafnia", "design": {"dopant": "Zr", "codopant": "P", "share": 50}, "added_cations_1e14_per_cm2": {"P": 3.63, "Zr": 3.63}, "method": "Learned potentials made this structure. NEP89 quenched the two films, and PET-MAD relaxed them, and then, with every mass set to 25 u, melted the middle of the stack at 5000 K, held it at 3200 K for 4.5 ps, cooled it to 1400 K in 9 ps and then to 100 K, and relaxed it. r²SCAN at 500 eV (PAW, Γ point, dipole correction) then relaxed it for up to 12 steps, towards 0.12 eV/Å. Atoms tagged 0 stayed where the potentials put them, and those tagged 2 moved as one body. The undoped stacks' and crystalline oxides' values were calculated beforehand in the DFT code, with the same PAW files. A threshold shift is the vacuum step of a blank, which is the same stack with a layer of HfO₂, less this stack's. In trials with P alone, no chain of bonds joined the silica to the hafnia in 3 of 16 cells. The shift of such a cell is that of two separate faces with the oxide between them, and not of a bonded gate stack.", "check_against_measurements": "This method missed its check: for six elements, differences between mean shifts were 0.32 V off, where 0.25 was allowed and predicting no change gives 0.44. That supports a large change's direction, and not its size. The other quantities are unchecked. No measured shift was compared for P. No measured shift was compared for Zr.", "limits": "There is no silicon channel, gate metal or fixed charge, and the layer was put at the interface by hand. The potentials have no explicit long-range electrostatics. PET-MAD's energies favour large dipoles more than r²SCAN's do, so it probably exaggerates differences between layers. The slab's free faces can set its gap. The melt's height is fixed by an assumed volume for each oxide, which the added thickness mostly repeats.", "note": "This is one small glass. Its step scatters from glass to glass by 0.6 to 1.2 V, depending on the layer, so only the mean of many is a prediction. A state's shares are as the DFT code divides it among the atoms, and another division would give other shares.", "zero_of_the_shifts": "The blank only adds HfO₂ to HfO₂, which should shift nothing, yet its vacuum step lies 0.26 ± 0.05 V from that of the stack with no layer, for an unknown cause. So the zero of these shifts is unsure by about that much, and those from the blank were mostly more negative than the measured ones.", "threshold_shift_of_all_cells_V": {"mean": -0.347, "standard_error": 0.082, "cells": 127, "mean_from_the_stack_with_no_layer": -0.082}, "r2SCAN": {"vacuum_step_hafnia_less_silica_eV": -0.739, "slab_gap_eV": 3.578, "highest_filled_state_shares": {"O": 0.95, "Si": 0.0, "Hf": 0.01, "Zr": 0.0, "P": 0.03}, "lowest_empty_state_shares": {"O": 0.3, "Si": 0.01, "Hf": 0.0, "Zr": 0.67, "P": 0.02}, "threshold_shift_V": -0.921, "largest_force_left_eV_per_angstrom": 0.074, "dopants": {"P": {"effective_coordination_number": 3.95, "oxygen_bond_angstrom": 1.536, "share_of_its_oxygens_on_Si": 0.06, "share_of_its_oxygens_on_Hf": 0.5}, "Zr": {"effective_coordination_number": 5.49, "oxygen_bond_angstrom": 2.091, "share_of_its_oxygens_on_Si": 0.09, "share_of_its_oxygens_on_Hf": 0.64}}, "Si_O_Si_bridges": 47, "oxygens_on_one_Si": 2, "O_O_bonds": 0}, "structure_from_the_learned_potentials": {"cell_angstrom": [10.5, 10.5, 30.0], "elements": "O O O O O O Si O O O O Si O Si O O O O O O Si Si O O O Si O O Si Si O O Si O O O Si Si O O O Si O Si O Si O O O O O Si Si Si O O Si Si O Si O Si O Si O O O Si O O O Si O Hf Hf O O Hf O Hf Hf O O Hf O O Hf O O O O O Hf Hf Hf O O O O O O Hf O Hf O O O Hf O Hf O Hf Hf Hf O O Hf O O O O O O Hf O O O O O O O O Hf O O O Hf Hf O O Hf Hf O O Zr O O O O O O O O O P P Zr O O O Zr O P O O O Zr O P O", "tags": "01110010100100101010101110010100001011001011010001100111001001001101110112221122112222222111111122212222122211122111112121111222112112212122211111111111111111111111111111", "positions_angstrom": [[5.513, 0.102, 5.636], [9.664, 0.7, 9.966], [10.305, 6.532, 12.165], [6.248, 7.103, 10.393], [1.048, 9.253, 6.4], [4.401, 6.578, 8.524], [4.328, 3.486, 9.736], [0.268, 1.223, 5.595], [5.637, 0.981, 12.643], [9.171, 1.807, 7.581], [7.974, 6.078, 5.467], [4.373, 1.944, 12.326], [6.774, 4.021, 6.445], [9.333, 6.546, 8.208], [8.099, 0.291, 12.116], [2.059, 8.61, 8.713], [9.503, 8.867, 11.145], [5.366, 3.629, 8.527], [9.255, 6.627, 9.82], [2.837, 3.448, 9.086], [5.11, 7.694, 9.417], [8.251, 4.642, 6.245], [4.647, 4.749, 10.738], [7.917, 6.968, 12.275], [4.538, 3.455, 12.962], [6.03, 10.327, 8.65], [4.247, 4.987, 6.482], [6.359, 0.078, 10.204], [10.263, 1.562, 8.734], [2.471, 8.549, 10.305], [8.074, 7.434, 7.654], [4.642, 2.486, 6.228], [9.298, 1.867, 5.961], [9.106, 3.44, 5.523], [1.918, 9.048, 14.064], [2.879, 0.58, 6.135], [6.548, 10.445, 11.818], [1.264, 5.965, 11.842], [4.71, 0.629, 8.109], [7.489, 8.835, 5.54], [3.034, 1.148, 12.806], [4.408, 0.924, 6.519], [2.027, 7.222, 11.162], [1.752, 0.747, 11.876], [7.22, 0.104, 7.596], [5.372, 4.637, 12.182], [5.75, 8.758, 8.413], [9.016, 5.047, 7.635], [2.831, 7.26, 6.579], [1.63, 2.118, 11.017], [2.059, 9.951, 10.954], [1.318, 0.357, 6.515], [1.547, 7.996, 7.306], [1.501, 3.363, 10.021], [1.06, 5.537, 15.696], [1.322, 4.77, 10.778], [7.268, 7.373, 6.22], [4.265, 6.544, 6.902], [6.166, 8.929, 12.335], [5.257, 3.793, 6.914], [1.049, 0.831, 8.052], [6.342, 7.372, 11.979], [5.643, 7.14, 6.26], [7.098, 10.354, 5.985], [4.457, 2.184, 10.703], [4.083, 8.465, 10.385], [0.276, 7.023, 7.588], [9.523, 10.479, 11.414], [5.464, 6.222, 12.784], [0.183, 3.069, 9.164], [8.124, 0.929, 5.323], [9.226, 7.297, 11.285], [4.725, 2.214, 15.772], [0.502, 1.94, 24.246], [0.503, 7.195, 24.245], [5.755, 3.094, 24.668], [1.0, 10.309, 18.924], [0.282, 6.726, 17.161], [9.256, 8.345, 24.669], [9.253, 9.78, 23.141], [0.464, 6.239, 20.526], [0.232, 2.581, 19.552], [2.247, 8.343, 24.671], [7.502, 7.197, 24.25], [7.502, 0.691, 22.66], [4.002, 0.691, 22.658], [2.253, 4.53, 23.148], [5.753, 8.345, 24.677], [9.253, 5.903, 24.618], [7.821, 2.315, 19.406], [3.866, 7.649, 18.906], [3.82, 10.18, 18.977], [7.606, 6.207, 20.606], [4.023, 6.222, 20.462], [0.308, 2.027, 16.468], [9.328, 4.73, 20.954], [7.506, 3.417, 22.853], [4.003, 5.942, 22.663], [0.506, 5.934, 22.665], [6.452, 7.638, 17.436], [0.504, 3.408, 22.856], [4.002, 7.193, 24.249], [5.75, 0.653, 24.615], [2.251, 9.778, 23.14], [0.844, 8.412, 16.264], [0.502, 8.658, 22.846], [2.255, 5.901, 24.619], [5.754, 4.534, 23.144], [5.673, 9.983, 20.874], [5.544, 8.886, 18.92], [9.277, 0.018, 21.002], [5.752, 9.782, 23.145], [9.256, 4.532, 23.147], [7.437, 0.694, 20.522], [4.004, 4.74, 19.087], [7.211, 6.695, 15.177], [3.833, 0.96, 17.178], [4.149, 2.233, 18.855], [2.25, 3.09, 24.676], [9.403, 0.925, 17.346], [4.003, 3.416, 22.859], [2.252, 7.322, 20.871], [2.172, 4.786, 20.926], [4.054, 0.954, 20.586], [5.758, 2.053, 20.801], [9.251, 0.65, 24.613], [4.003, 8.665, 22.86], [0.502, 0.684, 22.661], [8.014, 8.919, 15.944], [7.489, 4.95, 19.044], [7.501, 5.944, 22.665], [2.372, 2.079, 20.714], [0.594, 0.841, 20.49], [9.253, 3.093, 24.673], [5.751, 5.903, 24.618], [0.508, 5.11, 18.734], [7.503, 1.947, 24.242], [2.233, 8.818, 19.435], [7.502, 8.665, 22.858], [2.251, 0.648, 24.612], [4.002, 1.943, 24.244], [9.215, 3.759, 18.917], [2.303, 10.044, 21.086], [8.812, 6.824, 17.057], [5.847, 3.556, 19.383], [1.579, 5.215, 13.298], [6.562, 3.893, 14.98], [9.635, 3.58, 17.004], [9.223, 7.28, 20.551], [0.644, 0.316, 15.38], [5.587, 10.441, 17.283], [5.931, 7.328, 20.288], [5.738, 4.842, 21.032], [2.04, 2.276, 17.419], [6.164, 2.746, 15.952], [7.576, 7.524, 16.423], [7.705, 0.12, 17.024], [9.662, 4.889, 14.157], [0.227, 0.463, 12.388], [0.764, 7.571, 18.852], [2.27, 3.474, 19.269], [6.277, 3.304, 17.358], [0.682, 4.68, 14.494], [2.771, 10.022, 16.299], [7.43, 9.898, 18.951], [6.953, 4.297, 12.293], [7.699, 5.149, 13.95], [0.892, 3.206, 14.73], [1.544, 9.554, 15.398], [7.171, 1.621, 15.703]]}, "structure_after_r2SCAN": {"cell_angstrom": [10.5, 10.5, 30.0], "elements": "O O O O O O Si O O O O Si O Si O O O O O O Si Si O O O Si O O Si Si O O Si O O O Si Si O O O Si O Si O Si O O O O O Si Si Si O O Si Si O Si O Si O Si O O O Si O O O Si O Hf Hf O O Hf O Hf Hf O O Hf O O Hf O O O O O Hf Hf Hf O O O O O O Hf O Hf O O O Hf O Hf O Hf Hf Hf O O Hf O O O O O O Hf O O O O O O O O Hf O O O Hf Hf O O Hf Hf O O Zr O O O O O O O O O P P Zr O O O Zr O P O O O Zr O P O", "tags": "01110010100100101010101110010100001011001011010001100111001001001101110112221122112222222111111122212222122211122111112121111222112112212122211111111111111111111111111111", "positions_angstrom": [[5.513, 0.102, 5.636], [9.71, 0.71, 9.984], [10.27, 6.393, 12.163], [6.272, 7.142, 10.379], [1.048, 9.253, 6.4], [4.401, 6.578, 8.524], [4.338, 3.528, 9.746], [0.268, 1.223, 5.595], [5.787, 1.043, 12.611], [9.171, 1.807, 7.581], [7.974, 6.078, 5.467], [4.54, 2.026, 12.312], [6.774, 4.021, 6.445], [9.333, 6.546, 8.208], [8.208, 0.229, 12.109], [2.059, 8.61, 8.713], [9.749, 8.878, 11.167], [5.366, 3.629, 8.527], [9.289, 6.673, 9.81], [2.837, 3.448, 9.086], [5.105, 7.698, 9.422], [8.251, 4.642, 6.245], [4.694, 4.783, 10.742], [7.989, 7.107, 12.209], [4.825, 3.509, 12.95], [6.03, 10.327, 8.65], [4.247, 4.987, 6.482], [6.424, 0.088, 10.187], [10.263, 1.562, 8.734], [2.478, 8.663, 10.294], [8.074, 7.434, 7.654], [4.642, 2.486, 6.228], [9.298, 1.867, 5.961], [9.106, 3.44, 5.523], [2.72, 9.192, 13.678], [2.879, 0.58, 6.135], [6.641, 10.462, 11.8], [1.304, 6.011, 11.716], [4.71, 0.629, 8.109], [7.489, 8.835, 5.54], [3.173, 1.279, 12.762], [4.408, 0.924, 6.519], [1.878, 7.398, 11.142], [1.869, 0.865, 11.876], [7.22, 0.104, 7.596], [5.564, 4.722, 12.132], [5.75, 8.758, 8.413], [9.016, 5.047, 7.635], [2.831, 7.26, 6.579], [1.622, 2.295, 11.12], [2.158, 10.141, 10.835], [1.318, 0.357, 6.515], [1.547, 7.996, 7.306], [1.492, 3.425, 9.995], [1.683, 5.502, 15.413], [1.282, 4.926, 10.543], [7.268, 7.373, 6.22], [4.265, 6.544, 6.902], [6.202, 8.976, 12.321], [5.257, 3.793, 6.914], [1.049, 0.831, 8.052], [6.379, 7.427, 11.964], [5.643, 7.14, 6.26], [7.098, 10.354, 5.985], [4.526, 2.223, 10.686], [4.073, 8.453, 10.394], [0.276, 7.023, 7.588], [9.654, 10.491, 11.437], [5.531, 6.282, 12.758], [0.187, 3.063, 9.149], [8.124, 0.929, 5.323], [9.315, 7.35, 11.261], [5.608, 2.27, 15.535], [1.494, 2.108, 23.936], [1.494, 7.363, 23.934], [6.747, 3.261, 24.358], [2.018, 10.477, 18.575], [1.228, 6.826, 16.888], [10.248, 8.512, 24.359], [10.245, 9.948, 22.83], [1.437, 6.387, 20.229], [1.222, 2.687, 19.204], [3.239, 8.51, 24.36], [8.494, 7.364, 23.939], [8.494, 0.858, 22.35], [4.993, 0.858, 22.348], [3.244, 4.697, 22.837], [6.745, 8.512, 24.367], [10.245, 6.07, 24.308], [8.833, 2.498, 19.209], [4.824, 7.757, 18.606], [4.792, 10.29, 18.677], [8.577, 6.343, 20.296], [4.986, 6.331, 20.154], [1.205, 2.008, 16.318], [10.325, 4.886, 20.646], [8.498, 3.585, 22.543], [4.994, 6.11, 22.352], [1.497, 6.101, 22.355], [7.442, 7.744, 17.185], [1.496, 3.575, 22.545], [4.994, 7.36, 23.939], [6.741, 0.82, 24.304], [3.243, 9.945, 22.829], [1.881, 8.422, 15.925], [1.494, 8.825, 22.536], [3.247, 6.068, 24.309], [6.746, 4.701, 22.833], [6.645, 10.121, 20.573], [6.511, 9.002, 18.642], [10.265, 0.152, 20.676], [6.744, 9.949, 22.835], [10.248, 4.699, 22.836], [8.429, 0.827, 20.206], [5.0, 4.859, 18.768], [8.049, 6.665, 14.964], [4.735, 1.017, 16.903], [5.126, 2.342, 18.55], [3.242, 3.257, 24.366], [10.223, 0.943, 17.091], [4.995, 3.583, 22.548], [3.225, 7.467, 20.582], [3.176, 4.934, 20.598], [5.034, 1.088, 20.282], [6.732, 2.186, 20.495], [10.243, 0.818, 24.303], [4.995, 8.832, 22.55], [1.494, 0.851, 22.351], [8.927, 8.929, 15.548], [8.457, 5.086, 18.727], [8.493, 6.111, 22.355], [3.353, 2.22, 20.408], [1.581, 0.97, 20.175], [10.245, 3.26, 24.362], [6.742, 6.07, 24.307], [1.479, 5.25, 18.413], [8.495, 2.114, 23.932], [3.203, 8.932, 19.137], [8.493, 8.832, 22.548], [3.243, 0.816, 24.301], [4.993, 2.11, 23.933], [10.192, 3.907, 18.647], [3.276, 10.186, 20.769], [9.771, 6.909, 16.741], [6.839, 3.672, 19.082], [1.909, 5.219, 13.013], [7.294, 3.958, 14.684], [10.566, 3.58, 16.76], [10.192, 7.421, 20.243], [1.477, 0.322, 15.158], [6.489, 10.466, 16.91], [6.908, 7.467, 19.99], [6.718, 4.984, 20.718], [3.007, 2.356, 17.13], [7.052, 2.784, 15.659], [8.507, 7.566, 16.125], [8.563, 0.15, 16.611], [10.194, 4.626, 14.05], [0.354, 0.497, 12.402], [1.71, 7.722, 18.563], [3.274, 3.582, 18.946], [7.278, 3.28, 17.072], [1.224, 4.575, 14.304], [3.716, 10.122, 15.885], [8.332, 10.079, 18.607], [7.174, 4.495, 12.066], [8.337, 5.212, 13.59], [1.638, 3.142, 14.499], [2.454, 9.63, 15.065], [8.052, 1.68, 15.304]]}, "run_times": ["melt and quench of 2 cells with the learned potential PET-MAD, 64 runs (170 atoms): 2,089 to 5,265 s each on 4 vCPUs (AMD EPYC, Intel Xeon).", "r²SCAN relaxation, 128 runs (170 atoms): 126 to 1,198 s each on 16 vCPUs (AMD EPYC, Intel Xeon).", "HSE06 single point, 4 runs (170 atoms): 763 to 935 s each on 16 vCPUs (Intel Xeon)."]}